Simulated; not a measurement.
{"formula": "MgCdS2", "space_group": "I-42d", "property": "band gap under pressure", "method": {"name": "r²SCAN, from cells of slightly less and more volume with the shape and atoms relaxed, at 0 K", "program": "dft", "known_error": "In our tests of r²SCAN on nine mostly stiff crystals without moments, the gap's dE/d ln V was on average 1.0 eV from the measured one and its dE/dP 7 meV per GPa, though a soft crystal's error per GPa can be many times that."}, "notes": ["The remaining notes are on the crystal's structure and ground state.", "The gap in r²SCAN is typically 20 to 30% too narrow, by our tests."], "values": {"gap_slope_with_pressure_meV_per_GPa": 60.4, "gap_slope_with_log_volume_eV": -3.63, "least_direct_gap_slope_with_log_volume_eV": -3.63, "hydrostatic_bulk_modulus_GPa": 60.1}, "structure": {"cell": {"a": 5.763, "c": 11.54}, "sites": [["Mg", "4a", 0, 0, 0], ["Cd", "4b", 0, 0, 0.5], ["S", "8d", 0.2351, 0.25, 0.125]], "relaxed_in": "r²SCAN", "starting_structure": "a calculated one from the Alexandria database"}, "ground_state": {"method": "r²SCAN", "program": "dft", "energy_above_hull_meV_per_atom": 16, "band_gap_eV": 2.71, "magnetic_order": "none"}, "notes_on_the_results": {"notes": ["With 2% less and more volume (steps of 0.02 in ln V), and the shape and atoms relaxed, the pressure changes by +1.25 and −1.15 GPa, which is a bulk modulus of 60.1 GPa. Each 1% of volume changes a by 0.34% and c by 0.32%.", "The r²SCAN gap changes by +73 meV when squeezed and by −72 meV when stretched, so dE/d ln V is −3.63 eV and dE/dP is 60.4 meV per GPa.", "The gap stays direct, so the least direct gap has nearly the same slope."]}, "run_times": {"this_property": ["r²SCAN relaxation in a fixed cell, 5 runs (8 atoms, 200 k-points): from 14 s (1 step) to 18 s (3 steps) on 4 vCPUs (AMD EPYC), summing to 81 s.", "r²SCAN single point with band energies, 3 runs (8 atoms, 75 k-points, bands at 37 k-points): 11 to 12 s each on 4 vCPUs (AMD EPYC), summing to 34 s.", "Together these used 7.7 vCPU-minutes."]}}